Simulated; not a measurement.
{"formula": "HfO2", "space_group": "Pca2_1", "property": "point defect", "of": {"defect": "interstitial Mg"}, "method": {"name": "DD-RSH-CAM supercell at one k-point, with the atoms relaxed from where r²SCAN left them after a search in PBEsol, and corrected for its size, with r²SCAN's changes of energy in a larger supercell of 192 atoms", "program": "VASP 6.6.1, with our DFT code for the band gap and the permittivities, and pydefect 0.10.1 for the correction", "known_error": "This sort of defect wasn't checked systematically, but donors' levels deeper than 0.1 eV were 0.4 eV from measured ones on average, and anion vacancies' 0.2 eV; those tests had no larger supercell and no relaxation in the hybrid. This method failed a later check on impurities of many sorts, though it would have passed without the cases in Ge. It missed 6 of 24 measured levels, and we allowed at most a fifth. With each missed one put at a band edge, it was off by 19% of the gap on average, and a guess of mid-gap by 28%. That leaves out 82 more, which it hadn't settled or hadn't been run for. Of the 17 in hosts other than Ge it missed 3, and was off by 14%, against that guess's 25%."}, "notes": ["Charges from +2 to −2 were calculated, in a supercell of 96 atoms whose images lie 10.5 Å apart. There, at one mean-value k-point, away from Γ, VASP relaxed 23 defect structures with PBEsol, and then, with r²SCAN, the best at each charge that the defect held. A relaxation stops, often at its first step in the second functional, once it is predicted to gain under 4 meV more in the first or 8 meV in the second, and that gain is counted. One that runs out of steps may have up to 50 meV left. The size correction (after Kumagai and Oba) uses a static permittivity of 19 to 24 by axis.", "VASP then relaxed the perfect cell and six of the defect's structures in DD-RSH-CAM, on the same lattice. The perfect cell's atoms moved by up to 0.05 Å, which gained 0.15 eV, and the defect's structures were given the same moves beforehand. The valence-band top is the perfect cell's highest level, moved by r²SCAN's step from its k-point to the true top. The gap of 7.19 eV is DD-RSH-CAM's by our DFT code on r²SCAN's structure, plus the 0.07 eV by which relaxing widened it at the cell's k-point. These values leave out spin–orbit coupling, which narrows the ground state's gap by 0.05 eV. DD-RSH-CAM's share of exact exchange falls from 100% at short range to 21% at long range, which is the inverse of the crystal's electronic permittivity, and is half way between at 0.3 Å. Where a band edge is made of d levels whose shell isn't full, DD-RSH-CAM's gap can be far too wide: by 1 to 3 eV in the monoxides from MnO to NiO (Liu et al., 2020, J. Phys.: Condens. Matter 32, 015502). In our tests it is 0.7 eV too wide in TiO₂, whose shell is empty, and in LiCoO₂, whose cobalt has no moment, it is 6.5 eV where HSE06 gives 4.2.", "Only its likeliest places were calculated, so a lower one may have been missed. Only the nearest neighbours are listed, so longer bonds may be left out.", "The remaining notes are on the crystal's structure and ground state.", "The gap in r²SCAN is typically 20 to 30% too narrow, by our tests."], "caution": "Some of these results are doubtful; see the notes after them.", "values": {"host_band_gap_eV": 7.19, "stable_charges": [2, 1], "further_charges_may_be_stable": true, "transition_levels": [{"charges": "+2/+1", "above_valence_band_eV": 5.81, "below_conduction_band_eV": 1.37}]}, "structure": {"cell": {"a": 5.247, "b": 5.031, "c": 5.06}, "sites": [["Hf", "4a", 0.0325, 0.233, 0], ["O", "4a", 0.133, 0.43, 0.3602], ["O", "4a", 0.2321, 0.9611, 0.7499]], "relaxed_in": "r²SCAN", "starting_structure": "a calculated one from the Materials Project"}, "ground_state": {"method": "r²SCAN", "program": "our DFT code", "energy_above_hull_meV_per_atom": 20, "magnetic_order": "none"}, "notes_on_the_results": {"notes": ["The study in r²SCAN has these doubts. A charge more negative than 0 would be unusual for this defect, and isn't counted. By this method an electron also traps itself in the perfect crystal, by 0.36 eV, so no more than the rest of its depth binds it to the defect. Whether a charge more negative than +1 is stable isn't known, since that turns on an energy that this method can't give. The hybrid started only from its structures, so a level beside a charge of −2 isn't settled here either.", "With r²SCAN, VASP also relaxed the states that are stable or nearly so in a larger supercell, of 192 atoms whose images lie 14.3 Å apart, and corrected them likewise. That changed their energies by +0.13 eV at +2, +0.01 eV at +1, +0.01 eV at 0, −0.03 eV at −1 and −0.05 eV at −2. DD-RSH-CAM wasn't run in that cell, and its energies at those charges are given the same changes. A still larger cell might move a level by up to as much again, either way.", "As the Fermi level rises through the gap, the defect's charge seems to go from +2 to +1, then −2. (+2/+1) lies 5.81 eV above the valence-band top and 1.37 eV below the conduction-band bottom. (+1/−2) isn't settled, and came out 5.94 eV above the valence-band top and 1.25 eV below the conduction-band bottom. It takes more than one electron at once (negative U), and there the charge 0 lies 0.29 eV higher and −1 lies 0.18 eV higher.", "Counting from the valence-band top, the study from r²SCAN's energies, in HSE06's gap of 6.1 eV, has (+2/+1) at 4.85 eV; (+1/−2) at 5.15 eV. That puts (+2/+1) 1.24 eV and (+1/−2) 0.93 eV below HSE06's conduction-band bottom. That study's energy at a charge of +1 isn't plain r²SCAN's, whose self-interaction tends to spread a carrier. The trapped electron's energy is taken from its orbital, as calculated in the same structure without that carrier. Not all of that study's levels are settled.", "At a charge of +2, it has 6 O at 1.91 to 2.04 Å. At a charge of +1, with one unpaired electron and 79% of the atoms' spin on two Hf, it has 6 O at 1.91 to 2.10 Å. At a charge of −2, it has 5 O at 1.94 to 2.08 Å.", "At a charge of 0 it can rearrange, but the best such structure that was found misses being stable by 0.29 eV where it comes nearest: it has 5 O at 1.89 to 2.04 Å.", "The defect's own relaxation in DD-RSH-CAM gained 0.14 eV at +2, 0.08 eV at +1, 0.08 eV at 0, 0.10 eV at −1 and 0.12 eV at −2. With self-interaction taken out, the study in r²SCAN traps an electron 1.24 eV from the conduction-band bottom, at a charge of +1. Methods can differ by half an eV or more on such a carrier, even on one structure.", "The following capture's numbers are only for information, and aren't settled, since one of its two states isn't counted as stable. At a charge of −2 the defect can capture a hole from the valence-band top, which frees 5.76 eV. The atoms then move, by 5.4 amu^½ Å in mass-weighted distance, and give 1.06 eV to phonons, so the emission peaks at 4.71 eV. Of that relaxation, 0.29 eV is the correction for the cell's size, mostly for the ions' polarisation beyond it. The motion and its forces are only those within the cell. By the forces that set off that motion, the phonons' mean energy is 63 meV, and so the Huang–Rhys factor is 17. That makes the band 0.61 eV wide at half its height in the cold, and 0.66 eV at 300 K. The two states' parabolas cross 5.2 eV up, which is the classical barrier to capture without light. Any error in DD-RSH-CAM's gap passes into these energies. This capture is at the level (−1/−2), 5.76 eV above the valence-band top and 1.42 eV below the conduction-band bottom. That isn't among the levels above, since the state at a charge of −1 misses being stable by 0.18 eV where it comes nearest. In that state, with one unpaired electron and 55% of the atoms' spin on one Hf, it has 5 O at 1.92 to 2.05 Å.", "At a charge of −2 the defect has more electrons than its kind usually holds. The extra electrons may be trapped on the host's atoms beside it, and no run shows whether they would be lower if trapped far away.", "The functionals r²SCAN, HSE06 and DD-RSH-CAM agree that this defect can turn positive (a donor level), and that it is stable at a charge of +2 and +1. A level counts here however deep it is, and needn't dope the crystal. Further charges may be stable in each. The one level that can be compared is (+2/+1): r²SCAN, HSE06 and DD-RSH-CAM put it 80%, 82% and 81% of the way up their gaps, and differ by 2% of the gap. These results aren't independent: each hybrid starts from r²SCAN's structures and spins and tries no other charge, and r²SCAN takes HSE06's band edges.", "Across a series of dopants between the atoms in this crystal, r²SCAN and HSE06 mostly agree on the trend of the levels that both give as values. Among 16 dopants, 75 pairs of those levels have the same charges and lie at least 5% of the gap apart in some functional, and both put 74 of these pairs in the same order. That leaves out any level that one of them doesn't settle, on which they may agree less. On whether a dopant can turn positive, negative, both or neither anywhere in the gap, they agree for 17 of the 17 whose stable charges both give. DD-RSH-CAM has too few of those levels to be compared.", "The remaining notes are on the crystal's structure and ground state.", "The crystal lies 20 meV per atom above another structure of this formula, a measured one (COD 1528988) in space group P2_1/c."]}, "run_times": {"this_property": ["Our DFT code, r²SCAN DFPT permittivity and Born charges with their ground state (12 atoms, 96 k-points, further k-points of its own for the field's response): 10 s on 16 vCPUs (AMD EPYC).", "Our DFT code, RPA@r²SCAN dielectric matrix at one q-point with its ground state (12 atoms, 4 k-points, 1,199 empty bands, 150 eV screening cutoff): 20 s on 16 vCPUs (AMD EPYC).", "Our DFT code, DD-RSH-CAM single point (12 atoms, 36 k-points): 30 s on 16 vCPUs (AMD EPYC).", "Our DFT code, DD-RSH-CAM's screened stand-in single point with band energies (12 atoms, 36 k-points, bands at 10 k-points): 87 s on 16 vCPUs (AMD EPYC).", "Our DFT code, r²SCAN single point (12 atoms, 96 k-points): 13 s on 4 vCPUs (AMD EPYC).", "Our DFT code, HSE06 single point with band energies (12 atoms, 36 k-points, bands at 10 k-points): 60 s on 16 vCPUs (AMD EPYC).", "Our DFT code, r²SCAN single point with band energies (12 atoms, 128 k-points, bands at 4 k-points): 17 s on 4 vCPUs (AMD EPYC).", "Our DFT code, r²SCAN DFPT Γ-point phonons, permittivity and Born charges with their ground state (12 atoms, 96 k-points, further k-points of its own for the field's response): 32 s on 16 vCPUs (AMD EPYC).", "pydefect, finite-size charge corrections, 40 runs: 1 to 7 s each on 4 vCPUs (AMD EPYC), summing to 1.8 min.", "Its runs, timed or not, include those on the perfect crystal, and the semilocal search for the defect's structures."]}}